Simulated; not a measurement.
{"property": "core-level binding energies and their shifts (XPS)", "surface": "bare NiAl(110)", "species": "SiCl4 (silicon tetrachloride), after a reaction on the surface. It is split into Cl3Si (bonded to the surface's Al and Ni) and Cl (bonded to the surface's Al and Ni). Within the adsorbate 1 Si–Cl bond opened.", "structure_from": "r²SCAN+rVV10 in our DFT code relaxed it, after a search with a learned potential. That search was for the whole adsorbate and met this product on the way, so other products may lie lower, and the barrier to it wasn't calculated. In that functional it lies at -1.56 eV from the clean slab and the free adsorbate.", "series": ["Core levels of the products of the adsorption of the chlorosilanes on bare NiAl(110), changing the number of Cl", "Core levels of the products of the adsorption of the methylchlorosilanes on bare NiAl(110), changing the number of Cl", "Core levels of the products of the adsorption of the compounds SiX4 on bare NiAl(110), changing the ligands", "Core levels of the products of the adsorption of the compounds MCl4 on bare NiAl(110), changing the central atom M", "Core levels of the products of the adsorption of SiCl4 on bare silicides and aluminides, changing the compound"], "slab": "The slab was cut from the bulk crystal, with 4 atomic layers. The lowest 2 are held at the bulk's places. Here its cell has 32 Ni, 32 Al, Si and 4 Cl in all, on 0.92 nm², which makes 1.08 of the added species per nm².", "definition": "A binding energy is the energy that takes one electron out of that atom's core shell, with the other electrons relaxed and the nuclei held, as in the main line of an X-ray photoelectron spectrum (XPS). It counts from the Fermi level. For a shift from a gas, the clean face's work function is added. A shift is this line less the other, so that a positive one is a higher binding energy. Its initial-state part is the change in the depth of the shell's Kohn–Sham level without a hole, and its final-state part is the rest, which is negative where the hole is better screened. Satellites, multiplets and vibrations are left out.", "method": "Plane-wave PAW DFT in VASP 6.6.1, in r²SCAN, RPBE and PBEsol, all on that one structure, with a cutoff of 450 eV, real-space projectors, Gaussian smearing of 0.15 eV, a Γ-centred 3×3 mesh, and the Coulomb kernel cut off across the vacuum. The PAW files are Ni, Al_GW, Si_GW and Cl_GW. Each energy is the difference of two self-consistent total energies, with and without the hole (ΔSCF). The hole is spherical and has no spin, and the rest of the core is frozen. The runs have no spin. The electron goes to the Fermi level. Our own classical correction, for a charge and its mirror image with the calculated dipole, takes out the repulsion of the hole's periodic images. Charges are Bader's, from critic2, and count the hole's own. They're only a rough guide to a shift, since a hole makes its atom's basin swell, and the border between two atoms of one element moves easily. So a species' gain of Bader electrons overstates what the hole draws from the slab, most of all where its atom is bonded to the surface. A bond here is a distance within about 0.4 Å of the sum of two covalent radii.", "scale": "The calculation gives only differences, so each functional is made to match one measured line of each element, which no shift depends on: Si 2p3/2 at 107.1 eV in SiH4 gas (our estimate from the 107.3 eV that Ozaki et al., 2016 give for Si 2p, which we take for the doublet's centre); Cl 2p3/2 at 207.39 eV in HCl gas (as given by Beach, 1985); Ni 2p3/2 at 852.8 eV from the Fermi level in NiAl (as given by Hsu et al., 1988); Al 2p3/2 at 72.7 eV from the Fermi level in aluminium (as given by Preobrajenski et al., 2021).", "known_errors": "Our lab check was on faces of metals, clean and with atoms or small molecules. r²SCAN missed 19 measured shifts of the substrate's own top atoms by 0.07 eV on average, or 20% of their mean size (RPBE by 0.06 eV and PBEsol by 0.06 eV), and by 0.1 at most, and had the right sign in 15 of the 15 of 0.2 eV or more. It missed 34 binding energies by 0.20 eV on average, or 0.05% (RPBE by 0.26 eV and PBEsol by 0.27 eV), and by 0.7 at most. In a change of those from one species or surface to another it missed by 0.29 eV, or 23% of the changes' mean size. That met our own marks. It had no case like this one, with such a species on this sort of substrate, so these values' errors may be larger. The scale of Al is set in a metallic crystal, and carries over to other materials less well. On such scales r²SCAN's binding energies of gases were off from measurements by -0.1 to +0.1 eV for Sn, -1.2 to -0.3 eV for Ti, -1.1 to -0.3 eV for Cr, +0.3 to +0.4 eV for Fe and +0.2 to +0.9 eV for Co (at most 0.3%), and no other element was tested. A distance between such a line and another element's has that error too, and shifts between like compounds should be surer. On the molecules by which we chose the PAW files, r²SCAN's shifts differed on average from those of all-electron PySCF, whose whole core relaxes, by 0.18 eV for Si (7%; 6 molecules; 0.11 eV in the final-state part alone), 0.09 eV for Cl (3%; 7 molecules; 0.03 eV in the final-state part alone), 0.08 eV for Ni (8%; 3 molecules; 0.23 eV in the final-state part alone) and 0.15 eV for Al (6%; 6 molecules; 0.09 eV in the final-state part alone). In tests on Al, Cu or Ru, a line moved by 0.02 eV on average and 0.07 at most with the holes twice as far apart, at the same coverage (6 holes, in PBEsol); by 0.01 eV on average and 0.02 at most with a finer k-mesh (6 holes, in PBEsol); by 0.04 eV on average and 0.14 at most with a cutoff of 600 eV and exact projectors (6 holes, in r²SCAN). At the top of a tall species the holes' distance moved one by 0.11 eV. No thicker slab of a metal was tested. No shift of a surface species from a free molecule was checked against measurements, and such a one also has the error of the face's vacuum level. The lines are for this coverage, and include the field of the species in the other cells. In three PBEsol tests outside metals, a quarter of the coverage moved a line by 0.14 to 0.37 eV, or 14 to 27% of the species' change to the vacuum level. A line also depends on its structure: bonds 0.02 Å shorter moved one molecule's Hf 4f by 0.22 eV.", "substrate": {"about": "Its own lines are of a hole in a supercell of 128 atoms of the bulk crystal, at the slab's calculated lattice. The scales' crystals have lattices of their own, so even a pure metal's line can differ a little from the one that sets its scale.", "binding_energy_eV": {"Ni 2p3/2": {"r²SCAN": 852.87, "RPBE": 852.87, "PBEsol": 852.87}, "Al 2p3/2": {"r²SCAN": 72.42, "RPBE": 72.48, "PBEsol": 72.46}}, "clean_face's_work_function_eV": {"r²SCAN": 4.83, "RPBE": 4.62, "PBEsol": 4.81}, "work_function_with_the_species_in_r²SCAN_eV": 5.07}, "lines": [{"line": "Si 2p3/2", "atom": "Si1", "which_is": "Si in Cl3Si, bonded to 3 Cl, and to Ni of the surface", "atoms_like_it_with_itself": 1, "bond_lengths_ang": {"Cl": [2.07, 2.1, 2.17], "surface Ni": [2.18]}, "height_over_the_clean_face's_outermost_heavy_atom_ang": 2.1, "binding_energy_eV": {"r²SCAN": 101.62, "RPBE": 101.54, "PBEsol": 101.57}, "shifts": [{"from": "free SiCl4's Si bonded to 4 Cl", "eV": {"r²SCAN": -3.75, "RPBE": -3.76, "PBEsol": -3.61}, "initial-state_part_in_r²SCAN_eV": -0.96, "final-state_part_in_r²SCAN_eV": -2.79}], "in_r²SCAN": {"bader_charge_without_and_with_the_hole_e": [2.0, 1.24], "species'_gain_of_bader_electrons_with_the_hole": 1.05, "correction_for_the_hole's_images_already_included_eV": -0.02}}, {"line": "Cl 2p3/2", "atom": "Cl2", "which_is": "Cl, bonded to Al and 2 Ni of the surface", "atoms_like_it_with_itself": 1, "bond_lengths_ang": {"surface Al": [2.3], "surface Ni": [2.42, 2.51]}, "height_over_the_clean_face's_outermost_heavy_atom_ang": 1.7, "binding_energy_eV": {"r²SCAN": 198.88, "RPBE": 198.9, "PBEsol": 198.95}, "shifts": [{"from": "free SiCl4's Cl bonded to Si", "eV": {"r²SCAN": -3.01, "RPBE": -3.09, "PBEsol": -2.93}, "initial-state_part_in_r²SCAN_eV": 0.29, "final-state_part_in_r²SCAN_eV": -3.3}], "in_r²SCAN": {"bader_charge_without_and_with_the_hole_e": [-0.7, -0.13], "species'_gain_of_bader_electrons_with_the_hole": 0.49, "correction_for_the_hole's_images_already_included_eV": -0.01}}, {"line": "Cl 2p3/2", "atom": "Cl3", "which_is": "Cl in Cl3Si, bonded to Si, and to Al of the surface", "atoms_like_it_with_itself": 1, "bond_lengths_ang": {"Si": [2.17], "surface Al": [2.61]}, "height_over_the_clean_face's_outermost_heavy_atom_ang": 2.7, "binding_energy_eV": {"r²SCAN": 199.2, "RPBE": 199.19, "PBEsol": 199.2}, "shifts": [{"from": "free SiCl4's Cl bonded to Si", "eV": {"r²SCAN": -2.69, "RPBE": -2.8, "PBEsol": -2.68}, "initial-state_part_in_r²SCAN_eV": 0.02, "final-state_part_in_r²SCAN_eV": -2.71}], "in_r²SCAN": {"bader_charge_without_and_with_the_hole_e": [-0.79, -0.11], "species'_gain_of_bader_electrons_with_the_hole": 0.59, "correction_for_the_hole's_images_already_included_eV": -0.04}}, {"line": "Cl 2p3/2", "atom": "Cl4", "which_is": "Cl in Cl3Si, bonded to Si", "atoms_like_it_with_itself": 2, "bond_lengths_ang": {"Si": [2.07]}, "height_over_the_clean_face's_outermost_heavy_atom_ang": 3.3, "binding_energy_eV": {"r²SCAN": 199.12, "RPBE": 199.11, "PBEsol": 199.11}, "shifts": [{"from": "free SiCl4's Cl bonded to Si", "eV": {"r²SCAN": -2.77, "RPBE": -2.88, "PBEsol": -2.77}, "initial-state_part_in_r²SCAN_eV": -0.53, "final-state_part_in_r²SCAN_eV": -2.24}], "in_r²SCAN": {"bader_charge_without_and_with_the_hole_e": [-0.75, -0.05], "species'_gain_of_bader_electrons_with_the_hole": 0.65, "range_of_the_like_atoms'_initial-state_shifts_from_this_one_eV": [0.0, 0.21], "correction_for_the_hole's_images_already_included_eV": -0.09}}, {"line": "Ni 2p3/2", "atom": "Ni5", "which_is": "surface Ni bonded to 6 Al and 4 Ni, and to Cl of the species", "atoms_like_it_with_itself": 2, "bond_lengths_ang": {"Al": [2.38, 2.42, 2.46, 2.5, 2.52, 2.6], "Ni": [2.78, 2.79, 2.86, 2.87], "species Cl": [2.51]}, "height_over_the_clean_face's_outermost_heavy_atom_ang": -0.2, "binding_energy_eV": {"r²SCAN": 852.45, "RPBE": 852.45, "PBEsol": 852.45}, "shifts": [{"from": "the substrate's own line", "eV": {"r²SCAN": -0.42, "RPBE": -0.42, "PBEsol": -0.42}, "initial-state_part_in_r²SCAN_eV": -0.37, "final-state_part_in_r²SCAN_eV": -0.05}], "in_r²SCAN": {"bader_charge_without_and_with_the_hole_e": [-1.4, -0.62], "correction_for_the_hole's_images_already_included_eV": 0.0}}, {"line": "Al 2p3/2", "atom": "Al6", "which_is": "surface Al bonded to 6 Ni and 4 Al, and to Cl of the species", "atoms_like_it_with_itself": 2, "bond_lengths_ang": {"Ni": [2.45, 2.48, 2.49, 2.54, 2.57, 2.59], "Al": [2.88, 2.89, 2.94, 3.0], "species Cl": [2.61]}, "height_over_the_clean_face's_outermost_heavy_atom_ang": 0.1, "binding_energy_eV": {"r²SCAN": 72.82, "RPBE": 72.86, "PBEsol": 72.85}, "shifts": [{"from": "the substrate's own line", "eV": {"r²SCAN": 0.4, "RPBE": 0.38, "PBEsol": 0.39}, "initial-state_part_in_r²SCAN_eV": 0.6, "final-state_part_in_r²SCAN_eV": -0.2}], "in_r²SCAN": {"bader_charge_without_and_with_the_hole_e": [1.7, 0.19], "correction_for_the_hole's_images_already_included_eV": 0.0}}, {"line": "Ni 2p3/2", "atom": "Ni7", "which_is": "surface Ni bonded to 6 Al and 4 Ni, and to Si of the species", "atoms_like_it_with_itself": 1, "bond_lengths_ang": {"Al": [2.42, 2.46, 2.48, 2.49, 2.5, 2.5], "Ni": [2.8, 2.81, 2.86, 2.97], "species Si": [2.18]}, "height_over_the_clean_face's_outermost_heavy_atom_ang": -0.1, "binding_energy_eV": {"r²SCAN": 853.55, "RPBE": 853.48, "PBEsol": 853.45}, "shifts": [{"from": "the substrate's own line", "eV": {"r²SCAN": 0.67, "RPBE": 0.6, "PBEsol": 0.57}, "initial-state_part_in_r²SCAN_eV": 0.64, "final-state_part_in_r²SCAN_eV": 0.03}], "in_r²SCAN": {"bader_charge_without_and_with_the_hole_e": [-1.9, -1.09], "correction_for_the_hole's_images_already_included_eV": 0.0}}], "agreement_of_the_functionals": {"shifts_whose_sign_they_agree_on": 7, "shifts_whose_sign_they_disagree_on": 0, "their_mean_span": "0.09 eV, or 5% of the shifts' mean size"}, "clean_face's_top_atoms'_binding_energies_in_r²SCAN_eV": ["Al bonded to 6 Ni and 4 Al, 0.0 Å deep: 72.25", "Ni bonded to 6 Al and 4 Ni, 0.2 Å deep: 852.50", "Al bonded to 8 Ni and 6 Al, 2.1 Å deep: 72.27", "Ni bonded to 8 Al and 6 Ni, 2.1 Å deep: 852.83"], "structure": {"about": "In Å, with z along the outward normal. The atoms with lines are numbered, and the rest of the species and the slab's nearest atoms follow.", "cell_ang": [[11.43, 0.0, 0.0], [-5.715, 8.082, 0.0], [0.0, 0.0, 20.0]], "atoms": ["Si1 0.00 0.00 0.00", "Cl2 1.78 -3.48 -0.35", "Cl3 -1.18 1.72 0.60", "Cl4 1.65 0.22 1.24", "Ni5 0.27 -4.13 -2.25", "Al6 -1.15 1.97 -2.00", "Ni7 0.25 -0.07 -2.16", "Cl -1.07 -1.54 0.94", "Al 1.74 -1.98 -2.11", "Al -1.14 -4.11 -4.17", "Al 1.71 -4.10 -4.19", "Ni 3.13 -4.14 -2.24", "Al -1.15 -0.08 -4.19", "Al -1.14 -6.13 -2.07", "Al 1.71 -0.06 -4.18", "Ni 0.32 3.96 -2.28", "Al 1.74 1.95 -2.11", "Al -1.20 -2.11 -2.10", "Al 1.69 -6.21 -2.16", "Ni -2.61 -0.09 -2.31", "Ni 0.27 1.92 -4.14", "Ni -2.57 1.96 -4.16", "Ni 0.29 -2.08 -4.11", "Ni 0.28 -6.12 -4.20", "Ni -2.60 -4.12 -2.27", "Al -1.15 3.96 -4.16", "Ni 3.22 -0.06 -2.30"]}, "run_times": ["the ground state of a slab in VASP, in PBEsol and then RPBE and then r²SCAN (69 atoms): 878 s on 16 vCPUs (AMD EPYC).", "a core hole of a slab in VASP, in PBEsol and then RPBE and then r²SCAN, 7 runs (69 atoms): 683 to 1,966 s each on 16 vCPUs (AMD EPYC, Intel Xeon)."]}